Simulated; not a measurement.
{"material": "amorphous Sr₀.₉Zn₀.₁O₀.₈₆N₀.₁ on monolayer WS₂", "family": "amorphous insulators on monolayer channels", "design": {"channel": "WS2", "host": "Sr", "guest": "Zn", "share": 0.1, "nitrogen": 0.1}, "what": "one cell of amorphous Sr₀.₉Zn₀.₁O₀.₈₆N₀.₁", "formula": "Sr48Zn5N4O47", "method": "Quenched from the melt with the learned potential PET-MAD, which also gave the vibrations, and relaxed with its cell in r²SCAN (our DFT code). The gap with vibrations is from one snapshot, so its difference from the gap at rest is noisy. A gap is at Γ. It passes over one filled level for every 20 anions, and up to as many empty ones that are spread over fewer than ten atoms. The optical permittivity is from r²SCAN in VASP.", "check_against_measurements": {"summary": "This method failed its check, against 20 barriers for holes by photoemission on MoS₂ and WS₂ of one or more layers. A change of insulator was 1.31 eV off (root mean square), where 0.5 was allowed and predicting no change gives 1.28. The values were 1.0 eV off, and the worst, one each of TiO₂ and ZnO, 2.5 eV. Three changes of channel on silica were 0.95 eV off, against 0.57. Six conduction edges by internal photoemission were from 0.4 eV too low to 1.4 eV too high. These figures are from before hydrogen was tethered to the anions in the melt. The channel's gap, which the barrier for electrons subtracts, is unchecked, as are the density, the permittivity and the bonds.", "properties": {}}, "caveats": ["By our own rule, a cell is partly crystallised if its cations' strongest Bragg peak is over half a perfect crystal's. Glassy ones have 0.15 to 0.4 of it, and some lie between.", "The hybrid's gaps of these glasses can miss those of real films by about 2 eV either way. Silica's is 9.9 eV against a measured 8.9 (Afanas'ev and Stesmans, 2000)."], "quench_ps": 13.8, "partly_crystallised": false, "gap_ev": {"r2scan": 1.978, "hse06": 2.684, "dielectric_dependent_pbe0": 3.608, "dielectric_dependent_pbe0_with_vibrations": 3.453}, "cations": {"Sr": {"anions_around": 5.0, "median_bond_angstrom": 2.515}, "Zn": {"anions_around": 2.8, "median_bond_angstrom": 1.938}}, "largest_force_left_ev_angstrom": 0.038, "structure_from_learned_potential": {"lattice_angstrom": [[12.738, 0.0, 0.0], [0.0, 12.738, 0.0], [0.0, 0.0, 12.738]], "sites_fractional": [["O", 0.0961, 0.7356, 0.7904], ["Sr", 0.7425, 0.0919, 0.2562], ["Sr", 0.3377, 0.2796, 0.0445], ["Sr", 0.5096, 0.5637, 0.8184], ["Sr", 0.909, 0.1574, 0.4657], ["O", 0.1263, 0.6206, 0.5353], ["Sr", 0.1554, 0.9125, 0.7319], ["Sr", 0.2104, 0.4321, 0.5611], ["Sr", 0.3857, 0.0378, 0.8929], ["Sr", 0.5355, 0.2978, 0.888], ["Zn", 0.1595, 0.9619, 0.0061], ["O", 0.5869, 0.8232, 0.6068], ["Sr", 0.8397, 0.8871, 0.5583], ["Sr", 0.1644, 0.1733, 0.8499], ["Zn", 0.8376, 0.7371, 0.3286], ["O", 0.2538, 0.0209, 0.3847], ["O", 0.1171, 0.4683, 0.7448], ["O", 0.9834, 0.2259, 0.8479], ["Sr", 0.161, 0.0841, 0.5383], ["O", 0.6758, 0.4501, 0.9024], ["Sr", 0.1804, 0.1061, 0.2278], ["Sr", 0.5998, 0.9087, 0.4339], ["O", 0.8664, 0.4785, 0.6751], ["O", 0.0012, 0.9921, 0.5962], ["O", 0.7878, 0.9693, 0.8206], ["Sr", 0.6864, 0.0702, 0.977], ["O", 0.4351, 0.4573, 0.9574], ["Sr", 0.9804, 0.1294, 0.0134], ["O", 0.5655, 0.1648, 0.3161], ["Sr", 0.8785, 0.3284, 0.2352], ["N", 0.9509, 0.701, 0.2569], ["Zn", 0.434, 0.7826, 0.8956], ["Sr", 0.9031, 0.0943, 0.7458], ["N", 0.3143, 0.8357, 0.8365], ["Sr", 0.9291, 0.8155, 0.8571], ["O", 0.2014, 0.7254, 0.302], ["O", 0.7387, 0.772, 0.424], ["Sr", 0.4789, 0.0801, 0.1725], ["Sr", 0.5692, 0.6359, 0.3174], ["Sr", 0.6499, 0.8423, 0.7869], ["N", 0.5579, 0.7235, 0.9321], ["Sr", 0.3963, 0.1455, 0.4057], ["Sr", 0.8026, 0.3339, 0.9919], ["O", 0.4901, 0.1543, 0.0068], ["Sr", 0.6475, 0.1018, 0.7152], ["O", 0.9518, 0.4273, 0.3866], ["Sr", 0.8471, 0.5909, 0.1245], ["O", 0.899, 0.652, 0.944], ["O", 0.3375, 0.2195, 0.2273], ["Sr", 0.1002, 0.7709, 0.1553], ["O", 0.8208, 0.2234, 0.6214], ["O", 0.3395, 0.2501, 0.8427], ["Sr", 0.1123, 0.35, 0.1496], ["O", 0.1746, 0.4161, 0.333], ["Zn", 0.21, 0.7545, 0.9049], ["O", 0.9602, 0.4282, 0.079], ["O", 0.6412, 0.9913, 0.1402], ["O", 0.1784, 0.6682, 0.0165], ["O", 0.2545, 0.8384, 0.5848], ["Sr", 0.2559, 0.6746, 0.6755], ["O", 0.2158, 0.4347, 0.0265], ["O", 0.7063, 0.2129, 0.8593], ["O", 0.8224, 0.17, 0.0992], ["Sr", 0.6872, 0.6652, 0.5726], ["O", 0.63, 0.5328, 0.686], ["Sr", 0.3299, 0.567, 0.0831], ["Sr", 0.3915, 0.2043, 0.6598], ["Sr", 0.8039, 0.4218, 0.4901], ["Sr", 0.3216, 0.8643, 0.2856], ["O", 0.5644, 0.2767, 0.6713], ["O", 0.8271, 0.7422, 0.6979], ["Sr", 0.071, 0.5734, 0.3543], ["Sr", 0.7758, 0.5868, 0.8161], ["O", 0.7683, 0.2679, 0.3747], ["Sr", 0.7229, 0.3578, 0.732], ["O", 0.0889, 0.2673, 0.5401], ["Sr", 0.4186, 0.9196, 0.646], ["O", 0.7586, 0.028, 0.4564], ["O", 0.7245, 0.4119, 0.149], ["O", 0.0259, 0.2069, 0.2995], ["Sr", 0.0579, 0.5377, 0.9462], ["Sr", 0.3503, 0.3838, 0.3182], ["O", 0.5019, 0.8211, 0.2893], ["Sr", 0.9985, 0.614, 0.6734], ["N", 0.2232, 0.9355, 0.1278], ["Sr", 0.2804, 0.4308, 0.8394], ["O", 0.4651, 0.4982, 0.2173], ["O", 0.0671, 0.9885, 0.8967], ["Sr", 0.9888, 0.3378, 0.693], ["O", 0.678, 0.6576, 0.1735], ["Sr", 0.6144, 0.3601, 0.2844], ["O", 0.629, 0.4915, 0.436], ["Zn", 0.0673, 0.3228, 0.3951], ["O", 0.4977, 0.0675, 0.5495], ["Sr", 0.5995, 0.8125, 0.1188], ["Sr", 0.1335, 0.7976, 0.4579], ["Sr", 0.6467, 0.1823, 0.4908], ["O", 0.5303, 0.9932, 0.8002], ["O", 0.259, 0.0708, 0.7067], ["O", 0.3624, 0.5156, 0.6853], ["Sr", 0.5947, 0.5234, 0.0632], ["O", 0.1578, 0.1878, 0.0442], ["O", 0.366, 0.3175, 0.4996], ["Sr", 0.5049, 0.4393, 0.5769]]}, "structure_after_r2scan": {"lattice_angstrom": [[12.961, 0.564, -0.003], [0.564, 12.551, -0.485], [-0.003, -0.485, 12.578]], "sites_fractional": [["O", 0.0821, 0.7467, 0.7644], ["Sr", 0.7537, 0.0862, 0.2269], ["Sr", 0.3556, 0.3026, 0.0501], ["Sr", 0.5114, 0.5725, 0.8365], ["Sr", 0.9058, 0.1264, 0.4744], ["O", 0.1206, 0.61, 0.5309], ["Sr", 0.1328, 0.9417, 0.7441], ["Sr", 0.1912, 0.4156, 0.5524], ["Sr", 0.3734, 0.0743, 0.8844], ["Sr", 0.5423, 0.3013, 0.8833], ["Zn", 0.2646, 0.9043, 0.0118], ["O", 0.566, 0.8131, 0.5928], ["Sr", 0.842, 0.8798, 0.5953], ["Sr", 0.1673, 0.2395, 0.8482], ["Zn", 0.8547, 0.7551, 0.3494], ["O", 0.2738, 0.0378, 0.3882], ["O", 0.1192, 0.4341, 0.7618], ["O", 0.9856, 0.2078, 0.8543], ["Sr", 0.1649, 0.0704, 0.539], ["O", 0.6812, 0.4489, 0.905], ["Sr", 0.2105, 0.1128, 0.2215], ["Sr", 0.6077, 0.9123, 0.4405], ["O", 0.867, 0.4729, 0.68], ["O", 0.9952, 0.9975, 0.6011], ["O", 0.7731, 0.9581, 0.7887], ["Sr", 0.6897, 0.0658, 0.9598], ["O", 0.4373, 0.4697, 0.9727], ["Sr", 0.0184, 0.0969, 0.0174], ["O", 0.578, 0.1522, 0.3133], ["Sr", 0.8733, 0.3158, 0.224], ["N", 0.9665, 0.7282, 0.2694], ["Zn", 0.4164, 0.806, 0.8967], ["Sr", 0.8719, 0.1076, 0.7499], ["N", 0.2844, 0.8643, 0.8639], ["Sr", 0.9101, 0.818, 0.8646], ["O", 0.2156, 0.7048, 0.2851], ["O", 0.7524, 0.7716, 0.4441], ["Sr", 0.4902, 0.0778, 0.16], ["Sr", 0.5771, 0.6353, 0.3228], ["Sr", 0.6279, 0.839, 0.7746], ["N", 0.5451, 0.7495, 0.9234], ["Sr", 0.4057, 0.1562, 0.4017], ["Sr", 0.8143, 0.3117, 0.9786], ["O", 0.5035, 0.163, 0.0005], ["Sr", 0.6326, 0.0855, 0.6923], ["O", 0.9425, 0.4268, 0.3713], ["Sr", 0.8563, 0.6075, 0.1272], ["O", 0.8988, 0.6537, 0.9493], ["O", 0.3575, 0.2317, 0.227], ["Sr", 0.1037, 0.7911, 0.152], ["O", 0.8296, 0.2406, 0.611], ["O", 0.3526, 0.2755, 0.8432], ["Sr", 0.1122, 0.3429, 0.1453], ["O", 0.1669, 0.3963, 0.3427], ["Zn", 0.15, 0.7832, 0.9019], ["O", 0.9537, 0.4294, 0.0822], ["O", 0.6531, 0.9792, 0.1175], ["O", 0.1704, 0.674, 0.9996], ["O", 0.2349, 0.8565, 0.5769], ["Sr", 0.2466, 0.6924, 0.6719], ["O", 0.2139, 0.4469, 0.0468], ["O", 0.7155, 0.2049, 0.8382], ["O", 0.8387, 0.1404, 0.0714], ["Sr", 0.6888, 0.6534, 0.5711], ["O", 0.6264, 0.543, 0.6942], ["Sr", 0.3138, 0.5914, 0.1116], ["Sr", 0.3902, 0.22, 0.6578], ["Sr", 0.8115, 0.4032, 0.49], ["Sr", 0.3301, 0.8569, 0.3101], ["O", 0.5588, 0.2863, 0.6664], ["O", 0.8192, 0.725, 0.7026], ["Sr", 0.0589, 0.5591, 0.3458], ["Sr", 0.7722, 0.5874, 0.8249], ["O", 0.7805, 0.2418, 0.3672], ["Sr", 0.7151, 0.3627, 0.7252], ["O", 0.0758, 0.2562, 0.5238], ["Sr", 0.4062, 0.9319, 0.6289], ["O", 0.7474, 0.0273, 0.5189], ["O", 0.7069, 0.3597, 0.1413], ["O", 0.0366, 0.2023, 0.2555], ["Sr", 0.0554, 0.5319, 0.954], ["Sr", 0.3425, 0.4043, 0.3232], ["O", 0.5116, 0.8224, 0.2932], ["Sr", 0.9902, 0.6072, 0.674], ["N", 0.2473, 0.9252, 0.1517], ["Sr", 0.287, 0.4666, 0.8537], ["O", 0.4678, 0.5017, 0.2326], ["O", 0.0499, 0.9195, 0.9326], ["Sr", 0.9845, 0.3212, 0.6909], ["O", 0.6802, 0.6431, 0.17], ["Sr", 0.6063, 0.3465, 0.2877], ["O", 0.6347, 0.4846, 0.4429], ["Zn", 0.0558, 0.3049, 0.3801], ["O", 0.4963, 0.0719, 0.5459], ["Sr", 0.5967, 0.8053, 0.1154], ["Sr", 0.1246, 0.7792, 0.4466], ["Sr", 0.6499, 0.1902, 0.4883], ["O", 0.5107, 0.0002, 0.7802], ["O", 0.2505, 0.0943, 0.7121], ["O", 0.3645, 0.5416, 0.7069], ["Sr", 0.5971, 0.5008, 0.076], ["O", 0.1916, 0.1881, 0.027], ["O", 0.3649, 0.3354, 0.501], ["Sr", 0.4976, 0.4561, 0.5829]]}, "run_times": ["r²SCAN and HSE06 on the channel in our DFT code, 2 runs (3 to 12 atoms): 22 to 28 s each on 16 vCPUs (AMD EPYC, Intel Xeon).", "melt, quench and vibrations of the glass with PET-MAD, 6 runs (104 atoms): 2,010 to 2,328 s each on 4 vCPUs (AMD EPYC).", "r²SCAN relaxation of the glass in our DFT code, 6 runs (104 atoms): 210 to 1,118 s each on 16 vCPUs (AMD EPYC, Intel Xeon).", "levels of the glass in our DFT code, once with HSE06 and twice with dielectric-dependent PBE0, 6 runs (104 atoms): 412 to 640 s each on 16 vCPUs (AMD EPYC, Intel Xeon).", "melt and quench of the film with PET-MAD, 16 runs (127 atoms): 1,657 to 3,925 s each on 4 vCPUs (AMD EPYC).", "relaxation of the sheet on the film with PET-MAD and D3, 16 runs (163 atoms): 245 to 634 s each on 4 vCPUs (AMD EPYC).", "r²SCAN+rVV10 relaxation of the stack in our DFT code, 16 runs (163 atoms): 104 to 286 s each on 16 vCPUs (AMD EPYC, Intel Xeon)."]}